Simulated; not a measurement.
{"formula": "ZrTi6Bi6", "space_group": "P6/mmm", "property": "barrier to an atom's migration", "of": {"atom": "Ti", "mechanism": "vacancy", "path": "the easiest"}, "method": {"name": "r²SCAN in a supercell, on paths from nudged elastic bands in the learned potential PET-MAD", "program": "The DFT code, with UPET 0.3.1 and ASE 3.30 for the paths", "known_error": ""}, "notes": ["The barrier is the least energy, above the lowest form of one isolated vacancy, at which the hops that were found join into an endless path. The energy to make the vacancy, its binding to other defects, and zero-point motion are left out.", "The supercell has 78 atoms and repeats every 10.0 Å, with the crystal's lattice held. The vacancy is neutral, since the crystal is a metal.", "The potential's own figures and the size corrections come from structures that the learned potential PET-MAD relaxed and DFT didn't. The potential was trained on r²SCAN.", "Only hops between Ti's own sites were tried, though in an alloy a path through another element's may be lower.", "Each energy has its own size correction, for the strain between the defect and its periodic copies, which the potential finds in a cell of 312 atoms.", "The search follows a limited number of forms and hops, and can miss a lower path.", "Fixed settings of the search for hops, unless a run says otherwise: BFGS relaxes the defect's forms to 0.015 eV/Å or for 150 steps, whichever comes first. Each hop is first relaxed halfway along, in up to 5 of the roomiest ways past the atoms in between. Only hops that may bear on a barrier, and a few more, get a band, by one of those ways. Another way gets one only if its middle lies below that band's top, so a lower way can be missed. A band starts with 5 to 9 images between its ends, and has springs of 1 eV/Å² and the improved tangent. FIRE moves it to 0.3 eV/Å or for 25 steps, and then, with its top image climbing and looser limits for the others, to 0.04 eV/Å or for 80 steps. A band that passes a resting place is split there. A top image that hasn't settled is then moved on its own, by BFGS. A hop is given up if its ends relax to other places, if over 0.12 eV/Å is left on its top image, or if an atom jumps over 2.2 Å between images. In a larger cell BFGS relaxes each form and saddle to 0.01 eV/Å or for 110 steps, with a saddle kept from moving along its unstable mode, or along its band if none is found. It counts as lost there if its fastest atom's distance to one of its 4 nearest neighbours changes by over 0.3 Å. Any band still running 120 minutes into the search is stopped, and so is any relaxation at 180 minutes.", "Fixed settings of the denser bands in PET-MAD: up to 12 hops that still have no saddle, and may decide the easiest path or the barrier that was asked for, get such bands from two starts, and keep the lower. Those have 7 to 35 images between their ends, whatever number the run has set, and springs of 5 eV/Å². FIRE moves them whole for up to 250 steps, and only then do their top images climb, by BFGS. They are given up 220 minutes into the search, and in this potential the search's other two limits on time are 180 minutes longer than usual.", "Fixed settings of DFT's correction of a hop: it takes up to 10 quasi-Newton steps, which start from the potential's force constants and move no atom over 0.2 Å. They end once the next is predicted to change the energy by under 0.02 eV, or 0.06 after the last that is allowed, and that change is added. A saddle whose first forces reach 0.15 eV/Å (rms) is also tested by a step off it, if any step is left.", "The values leave out spin–orbit coupling."], "values": {"barrier_eV": 2.12, "path_crosses_the_crystal": "in the ab plane", "hops_calculated_in_DFT": [{"between": "two Ti sites", "length_Å": 2.9, "direction": "along a", "saddle_above_the_lowest_form_eV": 2.12}], "neighbours_of_the_moving_atom": {"at_the_limiting_saddle": "3 Bi at 2.65 to 2.75 Å and 1 Ti at 2.76 Å", "nearest_other_atom_there": "Zr at 3.29 Å", "nearest_Bi_there_had_they_not_moved": "2.33 to 2.67 Å", "nearest_Bi_when_it_is_on_its_lattice_site": "6 at 2.94 Å"}, "size_correction_in_the_barrier_eV": -0.01, "by_the_learned_potential_alone": {"barrier_eV": 1.97, "energies_along_the_limiting_hop_without_size_correction_eV": [0.02, 0.37, 1.37, 1.99, 1.37, 0.38, 0.01], "limiting_hop_bows_by_Å": 0.3}}, "structure": {"cell": {"a": 5.802, "c": 9.634}, "sites": [["Zr", "1a", 0, 0, 0], ["Ti", "6i", 0.5, 0, 0.2502], ["Bi", "2c", "1/3", "2/3", 0], ["Bi", "2d", "1/3", "2/3", 0.5], ["Bi", "2e", 0, 0, 0.3109]], "relaxed_in": "r²SCAN", "starting_structure": "a guess, made by putting other elements into another crystal's structure, and relaxing or resizing it with learned potentials"}, "ground_state": {"method": "r²SCAN", "program": "dft", "energy_above_hull_meV_per_atom": 0, "magnetic_order": "none"}, "notes_on_the_results": {"notes": ["On the potential's vacancy and saddle, r²SCAN found forces of 0.09 eV/Å (rms). Relaxing them in r²SCAN moved atoms by up to 0.07 Å. That took 1 step for the vacancy and 2 steps for the saddle.", "Of 6 candidate hops, the potential has a finished band for each. With no correction for the cell's size, it has the limiting hop's top at 1.99 eV. The lowest hops that this calculation left to the potential are one of 5.80 Å along a, with its top at 3.33 eV by a path that bows 2.6 Å; one of 5.62 Å along ⟨101⟩, at 3.41 eV; one of 4.81 Å along c, at 3.73 eV by a path that bows 3.5 Å.", "No barrier is given for all three directions, since the lowest path that was found between Ti's own sites needs a hop of 5.63 Å, while Bi's lie 2.93 Å from them, so that a cycle of jumps through those, which isn't tried, may be lower.", "In the supercell the potential has 1.99 eV for the saddle that limits its own easiest path, and on the same structures, with no atom moved, a second potential, PET-OMat, has 1.90 eV."]}, "run_times": {"this_property": ["The learned potential PET-MAD, relaxations and nudged elastic bands for a vacancy's hops, then single points of the smaller cell in PET-OMat (77 atoms, at least 6 paths, minima and saddles relaxed again with 311 atoms): 17 min on 16 vCPUs (Intel Xeon).", "The learned potential PET-MAD, finite-difference Hessian to precondition DFT's steps, 2 runs (77 atoms): 80 to 90 s each on 4 vCPUs (AMD EPYC).", "r²SCAN single point, 5 runs (77 atoms, 48 k-points): 77 s to 6.5 min each on 16 vCPUs, summing to 16 min.", "Together these used 9.0 vCPU-hours."]}}